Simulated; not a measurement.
{"formula": "Dy2O3", "space_group": "Ia-3", "property": "point defect", "of": {"defect": "Na on Dy's site", "site": ["Dy", "8a", 0, 0, 0]}, "method": {"name": "HSE06 supercell at one k-point, with the atoms relaxed from where r²SCAN left them after a search in PBEsol, and corrected for its size, with r²SCAN's changes of energy in a larger supercell of 160 atoms", "program": "VASP 6.6.1, with our DFT code for the band gap and the permittivities, and pydefect 0.10.1 for the correction", "known_error": "This sort of defect wasn't checked systematically, but donors' levels deeper than 0.1 eV were 0.3 eV from measured ones on average, and anion vacancies' 0.5 eV; it binds localised holes less deeply than our study in r²SCAN, by up to 2 eV in the widest gaps; those tests had no larger supercell and no relaxation in the hybrid. This method failed a later check on impurities of many sorts, though it would have passed without the cases in Ge. It missed 11 of 52 measured levels, and we allowed at most a fifth. With each missed one put at a band edge, it was off by 17% of the gap on average, and a guess of mid-gap by 24%. That leaves out 54 more, which it hadn't settled or hadn't been run for. Of the 33 in hosts other than Ge it missed 2, and was off by 9%, against that guess's 24%."}, "notes": ["This Na has no valence electron left to give once the defect's charge is −2, so at +2 the further holes are on the host's atoms. Only the nearest neighbours are listed, so longer bonds may be left out. An element's sites are numbered in the order in which the structure lists them.", "The remaining notes are on the crystal's structure and ground state.", "Dy is calculated as trivalent, with its 4f electrons held in the core, so their moment and levels are left out. Its PAW file is pslibrary's, regenerated with an added f projector that was set by agreement with VASP.", "The gap in r²SCAN is usually too narrow, but the 4f levels that are left out, above all Pr's and Tb's, can really lie inside a wide gap, and make the real one narrower still."], "caution": "Some of these results are doubtful; see the notes after them.", "structure": {"cell": {"a": 10.598}, "sites": [["Dy", "8a", 0, 0, 0], ["Dy", "24d", 0.2825, 0, 0.25], ["O", "48e", 0.0986, 0.141, 0.6295]], "relaxed_in": "r²SCAN", "starting_structure": "a calculated one from the Materials Project"}, "values": {"host_band_gap_eV": 5.48, "stable_charges": [2, -1, -2], "further_charges_may_be_stable": true, "transition_levels": [{"charges": "+2/-1", "above_valence_band_eV": 0.96, "below_conduction_band_eV": 4.52}, {"charges": "-1/-2", "above_valence_band_eV": 1.09, "below_conduction_band_eV": 4.4}]}, "ground_state": {"method": "r²SCAN", "program": "our DFT code", "energy_above_hull_meV_per_atom": 0, "magnetic_order_without_4f_moments": "none"}, "notes_on_the_results": {"notes": ["Charges from +4 to −2 were calculated, in a supercell of 80 atoms whose images lie 10.6 Å apart. There, at one mean-value k-point, away from Γ, VASP relaxed 80 defect structures with PBEsol, and then, with r²SCAN, the best at each charge that the defect held. A relaxation stops, often at its first step in the second functional, once it is predicted to gain under 4 meV more in the first or 8 meV in the second, and that gain is counted. One that runs out of steps may have up to 50 meV left. The size correction (after Kumagai and Oba) uses a static permittivity of 12.8. Each of two sites of Dy had its own search through the charges. The numbers here are for the site Dy1, on which the defect costs least in PBEsol at a charge of −2.", "VASP then relaxed the perfect cell and eight of the defect's structures in HSE06, on the same lattice. The perfect cell's atoms moved by up to 0.01 Å, which gained 0.01 eV, and the defect's structures were given the same moves beforehand. The valence-band top is the perfect cell's highest level, moved by r²SCAN's step from its k-point to the true top, and the gap of 5.5 eV is HSE06's by our DFT code. The 4f electrons of Dy are held in the core, so any band edge, level or trapping that they would bring is left out.", "With r²SCAN, VASP also relaxed the states that are stable or nearly so in a larger supercell, of 160 atoms whose images lie 15.0 Å apart, and corrected them likewise. That changed their energies by +0.01 eV at 0, −0.01 eV at −1 and −0.01 eV at −2. HSE06 wasn't run in that cell, and its energies at those charges are given the same changes.", "As the Fermi level rises through the gap, the defect's charge goes from +2 to −1, then −2. (+2/−1) lies 0.96 eV above the valence-band top and 4.52 eV below the conduction-band bottom. It takes more than one electron at once (negative U), and there the charge +1 lies 0.20 eV higher and 0 lies 0.02 eV higher. (−1/−2) lies 1.09 eV above the valence-band top and 4.40 eV below the conduction-band bottom.", "Counting from the valence-band top, the study from r²SCAN's energies, in the same gap, has (0/−1) unsettled at 0.34 eV; (−1/−2) at 1.48 eV. That study's energy at a charge of −1 isn't plain r²SCAN's, whose self-interaction tends to spread a carrier. The trapped hole's energy is taken from its orbital, as calculated in the same structure without that carrier.", "At a charge of −2, it has 6 O at 2.45 to 2.49 Å, where Dy had 6 O at 2.28 Å. At a charge of −1, with one unpaired electron and 72% of the atoms' spin on one O, it has 6 O at 2.37 to 2.58 Å, where Dy had 6 O at 2.28 Å. At a charge of +2, it has 6 O at 2.20 to 2.65 Å, where Dy had 6 O at 2.28 Å, and lies 0.6 Å off the site, and one O atom has moved 2.0 Å off its site, and two O have formed a bond of 1.45 Å.", "At a charge of 0 it can rearrange, but the best such structure that was found misses being stable by 0.02 eV where it comes nearest: it has 6 O at 2.21 to 2.55 Å, where Dy had 6 O at 2.28 Å, and lies 0.4 Å off the site, and 2 O atoms have moved 0.7 Å off their sites, and two O have formed a bond of 1.53 Å.", "At a charge of +4 the run of a structure that isn't among the stable ones in r²SCAN didn't finish soundly, and is left out.", "The defect's own relaxation in HSE06 gained 0.86 eV at +3, 1.64 eV at +2, 0.14 eV at +1, 0.04 eV at 0, 0.42 eV at −1 and 0.01 eV at −2. With self-interaction taken out, the study in r²SCAN traps a hole 1.48 eV from the valence-band top, at a charge of −1. Methods can differ by half an eV or more on such a carrier, even on one structure.", "The following capture's numbers are only for information, and aren't settled, since one of its two states isn't counted as stable. At a charge of +2 the defect can capture an electron from the conduction-band bottom, which frees 4.32 eV. The atoms then rearrange, by 11.3 amu^½ Å in mass-weighted distance, and give 3.33 eV to phonons, so the emission peaks at 0.98 eV. Of that relaxation, 0.33 eV is the correction for the cell's size, mostly for the ions' polarisation beyond it. The motion and its forces are only those within the cell. An atom moves by 1.5 Å or more, so that distance is too long if a like site lies nearer. By the forces that set off that motion, the phonons' mean energy is 33 meV, and so the Huang–Rhys factor is 100. That makes the band 0.79 eV wide at half its height in the cold, and 1.04 eV at 300 K. The two states' parabolas cross 0.07 eV up, which is the classical barrier to capture without light. Any error in HSE06's gap passes into these energies. This capture is at the level (+2/+1), 1.17 eV above the valence-band top and 4.32 eV below the conduction-band bottom. That isn't among the levels above, since the state at a charge of +1 misses being stable by 0.20 eV where it comes nearest. In that state, with one unpaired electron and 79% of the atoms' spin on two O, it has 6 O at 2.12 to 2.52 Å, where Dy had 6 O at 2.28 Å, and lies 0.5 Å off the site, and one O atom has moved 1.2 Å off its site, and two O have formed a bond of 1.43 Å.", "The levels on the other site are only for information, and are from r²SCAN's energies in the first supercell, counted from HSE06's valence-band top. On Dy2 it costs 0.11 eV more in mid-gap, and has (0/−1) unsettled at 0.86 eV; (−1/−2) at 1.55 eV.", "HSE06 often makes so wide a gap too narrow, by a few tenths of an eV or, in the widest, by over 2 eV, so levels may lie further from one edge or both than is given, and one just inside the true gap may be missed.", "The functionals r²SCAN, HSE06 and DD-RSH-CAM agree that this defect can turn negative (an acceptor level), but not on whether it can also turn positive (a donor level): in r²SCAN it is stable at a charge of 0, −1 and −2; in HSE06 at +2, −1 and −2; in DD-RSH-CAM at +3, +2, −1 and −2. A level counts here however deep it is, and needn't dope the crystal. In r²SCAN a state at a disputed charge isn't counted, so that difference may not be real. Further charges may be stable in each. Of the levels that can be compared, (−1/−2) differs most: r²SCAN, HSE06 and DD-RSH-CAM put it 27%, 20% and 35% of the way up their gaps, and differ by 15% of the gap. Levels that aren't settled in r²SCAN are left out of this comparison, and the functionals may differ more on those. These results aren't independent: each hybrid starts from r²SCAN's structures and spins and tries no other charge, and r²SCAN takes HSE06's band edges.", "The remaining notes are on the crystal's structure and ground state.", "Only estimates put some other structures of this formula higher, so one may still be lower. They rest partly on a stored DFT result in VASP's r²SCAN+rVV10, shifted by a fit to the scale of our DFT code's r²SCAN, and partly on a structure that a learned potential relaxed, and DFT didn't."]}, "run_times": {"this_property": ["Our DFT code, r²SCAN single point (40 atoms, 3×3×3 k-mesh): 10 s on 4 vCPUs (AMD EPYC).", "Our DFT code, HSE06 single point with band energies (40 atoms, 2×2×2 k-mesh, bands at 2 k-points): 2.6 min on 16 vCPUs (AMD EPYC).", "Our DFT code, r²SCAN single point with band energies (40 atoms, 32 k-points, bands at 4 k-points): 18 s on 4 vCPUs (AMD EPYC).", "Our DFT code, r²SCAN DFPT Γ-point phonons, permittivity and Born charges with their ground state (40 atoms, 3×3×3 k-mesh): 9.3 min on 16 vCPUs (AMD EPYC).", "pydefect, finite-size charge corrections, 94 runs: 2 to 5 s each on 4 vCPUs, summing to 4.0 min.", "Its runs, timed or not, include those on the perfect crystal, and the semilocal search for the defect's structures."]}}